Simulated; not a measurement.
{"material": "Ni13In9", "space_group": "C2/m (12)", "method": "Plane-wave PAW DFT in our DFT code, on a perfect, fully ordered crystal, which may really be disordered, or stable only at another pressure or temperature. The main method, r²SCAN, relaxed it at 0 K within its space group, and searched its primitive cell for a lower electronic or magnetic state. Its Fermi surface is in r²SCAN, PBEsol, LAK (the meta-GGA of Lebeda, Aschebrock and Kümmel), HSE06 and r²SCAN with spin–orbit coupling, all from that structure and any moments, with no further search. Spin–orbit coupling is left out unless it's named. The interpolated bands were cut into sheets at a row of energies, for a thermal mean at 295 K, and Chambers's formula was summed over the electrons' semiclassical orbits on them, without magnetic breakdown. Except in any section on phonons, the scattering isn't calculated. Every state is assumed to have either the same mean free path λ or the same relaxation time, whose size then cancels from the weak-field Hall coefficient. In r²SCAN, PBEsol, LAK, HSE06 and r²SCAN with spin–orbit coupling the sheets are the program's coarser ones, since the run with the usual ones failed. The Hall tensors for assumed scattering in r²SCAN, PBEsol, LAK, HSE06 and r²SCAN with spin–orbit coupling, at 295 K, and any bands' parts of them, come instead from further runs, in which our own code summed the weak-field limit of Chambers's formula over the sheets' triangles, with no orbits. Those sheets were cut at the usual accuracy, though in HSE06 without the program's optional refinement.", "definitions": "The Hall tensor R is that of E = (R B) × J, and is negative for electrons. Its mean is a third of its trace. The Hall density is 1/|eR|, from that mean, and counts the carriers only for a single round pocket. ρλ is the resistivity times an equal path, and its mean is that of the mean conductivity. The Hall mobility is the size of the mean R over the mean resistivity, so in an anisotropic metal it mixes directions. It's left out where the anisotropy is extreme, or puts it above the mobility for every choice of axes. The ballistic conductance is per area of the named plane. x lies along a, y in the plane of a and b, and z at right angles to both.", "tests": "Our tests, as shares of a Hall tensor's largest component (or of 0.5e-10 m³/C, if that is more), for assumed scattering: in the main method, finer meshes and sheets moved about 4,000 metals' tensors at 0 K by a median 0.3%, about one in 100 by over 10%, and the worst by 56%. Our own sum over the triangles stands in for the orbits where the usual sheets failed, where ρλ differs over tenfold between directions, or where the tensors at 0 and 295 K lie very far apart. In PBEsol, VASP with BoltzTraP2 repeated 131 cells of up to 8 atoms within a median 2.5% for equal paths and 5% for equal times, though a tenth were over about 20% off, and the worst 73%. The finer settings moved the mean transverse magnetoresistance at 100 T nm by a median 0.3% of itself and up to 20%, where it's over 0.001%. HSE06's k-mesh is twice as coarse as the others', and neither it nor the phonons' meshes were tested.", "lab_check": "Our Hall coefficients missed their lab check, which was fixed beforehand for equal paths. In 15 nonmagnetic compounds at room temperature, two of them silicides and none an aluminide, the main method's differed from the measured ones by a median 59%, with one sign wrong, and 5 of 14 elements' signs were wrong too. For equal times the compounds' differed by 57%, with no sign wrong. With the phonons' own scattering they differed by 39%, with no sign wrong, in the 14 that gave a value. Most of the measurements are of films or were read off figures, and three doubtful ones were left out. Other studies of three of our worst misses, which we looked for only afterwards, differ from those used by up to tenfold and lie nearer to ours, so these figures may overstate our errors up to twofold.", "series": ["The In–Ni system: Hall coefficients"], "doubts": ["Some of these results are doubtful; see the notes after them."], "with_the_phonons'_scattering": "Its phonons weren't calculated, so its stability is unchecked too.", "Hall_coefficient_at_295_K_for_assumed_scattering_1e-10_m3_C": {"r²SCAN": {"equal_mean_free_paths": {"xx": -1.21, "xz": 0.039, "yy": -1.63, "zx": 0.119, "zz": -0.446, "mean": -1.09}, "equal_relaxation_times": {"xx": -0.937, "xz": 0.2, "yy": -0.513, "zx": 0.408, "zz": -0.423, "mean": -0.624}}, "PBEsol": {"equal_mean_free_paths": {"xx": -1.33, "xz": -0.01, "yy": -1.64, "zx": 0.028, "zz": -0.652, "mean": -1.21}, "equal_relaxation_times": {"xx": -1.18, "xz": 0.142, "yy": -0.595, "zx": 0.293, "zz": -0.574, "mean": -0.783}}, "LAK": {"equal_mean_free_paths": {"xx": -1.34, "xz": 0.097, "yy": -1.36, "zx": 0.259, "zz": -0.083, "mean": -0.928}, "equal_relaxation_times": {"xx": -0.795, "xz": 0.259, "yy": -0.218, "zx": 0.549, "zz": -0.101, "mean": -0.371}}, "HSE06": {"equal_mean_free_paths": {"xx": -0.78, "xz": -0.515, "yy": -3.43, "zx": -0.736, "zz": -0.634, "mean": -1.62}, "equal_relaxation_times": {"xx": -0.599, "xz": 0.066, "yy": -1.03, "zx": 0.103, "zz": -0.614, "mean": -0.747}}, "r²SCAN with spin–orbit coupling": {"equal_mean_free_paths": {"xx": -1.16, "xz": -0.014, "yy": -1.51, "zx": 0.026, "zz": -0.472, "mean": -1.05}, "equal_relaxation_times": {"xx": -1.01, "xz": 0.134, "yy": -0.497, "zx": 0.303, "zz": -0.387, "mean": -0.632}}}, "its_mean_for_equal_paths": {"sign": "All 5 methods with a value have it negative, though they share that assumption.", "range_across_methods_1e-10_m3_C": 0.692, "as_percent_of_their_mean_size": 59.0}, "from_that_mean": {"r²SCAN": {"sign": "as of electrons", "Hall_density_1e22_per_cm3": 5.71, "Hall_density_per_atom": 0.828, "Hall_mobility_for_each_nm_of_path_cm2_V_s": 0.639}, "PBEsol": {"sign": "as of electrons", "Hall_density_1e22_per_cm3": 5.17, "Hall_density_per_atom": 0.75, "Hall_mobility_for_each_nm_of_path_cm2_V_s": 0.727}, "LAK": {"sign": "as of electrons", "Hall_density_1e22_per_cm3": 6.73, "Hall_density_per_atom": 0.975, "Hall_mobility_for_each_nm_of_path_cm2_V_s": 0.517}, "HSE06": {"sign": "as of electrons", "Hall_density_1e22_per_cm3": 3.86, "Hall_density_per_atom": 0.56, "Hall_mobility_for_each_nm_of_path_cm2_V_s": 0.976}, "r²SCAN with spin–orbit coupling": {"sign": "as of electrons", "Hall_density_1e22_per_cm3": 5.96, "Hall_density_per_atom": 0.865, "Hall_mobility_for_each_nm_of_path_cm2_V_s": 0.601}}, "by_band_in_r²SCAN_for_equal_paths": {"about": "The bands near the Fermi level, upwards in energy, but for those with next to no part. Two that a screw axis sticks together on a face of the zone count as one.", "bands": [{"percent_of_the_conductivity": 0.1, "part_of_the_mean_Hall_coefficient_1e-10_m3_C": 0.026}, {"percent_of_the_conductivity": 6.6, "part_of_the_mean_Hall_coefficient_1e-10_m3_C": 1.25}, {"percent_of_the_conductivity": 25.6, "part_of_the_mean_Hall_coefficient_1e-10_m3_C": 2.11}, {"percent_of_the_conductivity": 36.8, "part_of_the_mean_Hall_coefficient_1e-10_m3_C": -0.778}, {"percent_of_the_conductivity": 25.2, "part_of_the_mean_Hall_coefficient_1e-10_m3_C": -2.28}, {"percent_of_the_conductivity": 5.7, "part_of_the_mean_Hall_coefficient_1e-10_m3_C": -1.39}, {"percent_of_the_conductivity": 0.0, "part_of_the_mean_Hall_coefficient_1e-10_m3_C": -0.036}]}, "magnetoresistance": {"about": "The rise of the resistivity in a field, in % and to no finer than 0.001, for equal paths. It depends only on the field times the path. A mean is over fields and currents along x, y and z. These values have no lab check.", "transverse_mean": {"r²SCAN": {"100 T nm": 4.1, "1000 T nm": 79.0}, "PBEsol": {"100 T nm": 4.3, "1000 T nm": 81.0}, "LAK": {"100 T nm": 3.7, "1000 T nm": 74.0}, "HSE06": {"100 T nm": 4.5, "1000 T nm": 87.0}, "r²SCAN with spin–orbit coupling": {"100 T nm": 3.7, "1000 T nm": 76.0}}, "longitudinal_mean": {"r²SCAN": {"100 T nm": 2.2, "1000 T nm": 32.0}, "PBEsol": {"100 T nm": 2.4, "1000 T nm": 34.0}, "LAK": {"100 T nm": 2.0, "1000 T nm": 30.0}, "HSE06": {"100 T nm": 2.4, "1000 T nm": 35.0}, "r²SCAN with spin–orbit coupling": {"100 T nm": 2.0, "1000 T nm": 31.0}}, "in_r²SCAN_at_100_T_nm": {"field along x": {"current along x": 3.2, "current along y": 4.7, "current along z": 3.0}, "field along y": {"current along x": 5.9, "current along y": 1.9, "current along z": 2.7}, "field along z": {"current along x": 5.2, "current along y": 3.2, "current along z": 1.6}}}, "Fermi_surface": {"r²SCAN": {"rho_lambda_1e-16_ohm_m2": {"xx": 23.7, "xz": 1.0, "yy": 16.3, "zx": 1.0, "zz": 14.0, "mean": 17.1}, "mean_speed_1e5_m_s": 3.4, "ballistic_conductance_1e15_S_m2": {"(001)": 0.498, "(100)": 0.383, "(010)": 0.441, "(110)": 0.433, "(101)": 0.458, "(011)": 0.483, "(111)": 0.466}}, "PBEsol": {"rho_lambda_1e-16_ohm_m2": {"xx": 22.8, "xz": 0.947, "yy": 15.7, "zx": 0.947, "zz": 13.8, "mean": 16.6}, "mean_speed_1e5_m_s": 3.32, "ballistic_conductance_1e15_S_m2": {"(001)": 0.509, "(100)": 0.396, "(010)": 0.456, "(110)": 0.448, "(101)": 0.469, "(011)": 0.496, "(111)": 0.477}}, "LAK": {"rho_lambda_1e-16_ohm_m2": {"xx": 25.5, "xz": 1.04, "yy": 17.4, "zx": 1.04, "zz": 14.3, "mean": 18.0}, "mean_speed_1e5_m_s": 3.31, "ballistic_conductance_1e15_S_m2": {"(001)": 0.482, "(100)": 0.365, "(010)": 0.416, "(110)": 0.41, "(101)": 0.442, "(011)": 0.464, "(111)": 0.448}}, "HSE06": {"rho_lambda_1e-16_ohm_m2": {"xx": 20.8, "xz": 1.36, "yy": 15.6, "zx": 1.36, "zz": 14.7, "mean": 16.6}, "mean_speed_1e5_m_s": 4.99, "ballistic_conductance_1e15_S_m2": {"(001)": 0.489, "(100)": 0.395, "(010)": 0.457, "(110)": 0.45, "(101)": 0.45, "(011)": 0.488, "(111)": 0.465}}, "r²SCAN with spin–orbit coupling": {"rho_lambda_1e-16_ohm_m2": {"xx": 24.9, "xz": 1.09, "yy": 16.5, "zx": 1.09, "zz": 14.0, "mean": 17.4}, "mean_speed_1e5_m_s": 3.33, "ballistic_conductance_1e15_S_m2": {"(001)": 0.494, "(100)": 0.373, "(010)": 0.434, "(110)": 0.425, "(101)": 0.452, "(011)": 0.478, "(111)": 0.46}}}, "at_0_K": {"Hall_coefficient_1e-10_m3_C": {"r²SCAN": {"equal_mean_free_paths": {"xx": -0.502, "xz": 0.225, "yy": -1.43, "zx": 0.461, "zz": 0.571, "mean": -0.452}, "equal_relaxation_times": {"xx": -0.761, "xz": 0.286, "yy": -0.704, "zx": 0.603, "zz": 0.076, "mean": -0.463}}}, "largest_change_of_a_component_with_finer_meshes_and_sheets_in_r²SCAN": {"equal_mean_free_paths": {"1e-10_m3_C": 0.005, "percent_of_the_largest_component": 0.3}, "equal_relaxation_times": {"1e-10_m3_C": 0.01, "percent_of_the_largest_component": 1.3}}}, "copper_calculated_likewise": {"Hall_coefficient_at_295_K_1e-10_m3_C": {"with_the_phonons'_scattering": {"r²SCAN": -0.399, "PBEsol": -0.389, "RPBE": -0.477}, "equal_mean_free_paths": {"r²SCAN": -0.357, "PBEsol": -0.358, "LAK": -0.35, "HSE06": -0.375}, "equal_relaxation_times": {"r²SCAN": -0.452, "PBEsol": -0.453, "LAK": -0.444, "HSE06": -0.472}}, "transverse_magnetoresistance_at_100_T_nm_percent": {"r²SCAN": 0.027, "PBEsol": 0.027, "LAK": 0.027, "HSE06": 0.028}}, "structure_in_r²SCAN": {"conventional_cell": {"lengths_A": [10.3968, 8.3543, 9.0013], "angles_deg": [90.0, 125.32, 90.0]}, "primitive_vectors_A": [[5.1984, -4.1772, 0.0], [5.1984, 4.1772, 0.0], [-5.2042, 0.0, 7.3443]], "fractional_sites": [["Ni", 0.0, 0.0, 0.0], ["Ni", 0.5, 0.0, 0.5], ["Ni", 0.0, 0.5, 0.5], ["Ni", 0.7641, 0.2359, 0.5], ["Ni", 0.2359, 0.7641, 0.5], ["Ni", 0.7599, 0.7599, 0.0198], ["Ni", 0.2401, 0.2401, 0.9802], ["Ni", 0.2235, 0.2235, 0.6762], ["Ni", 0.7765, 0.7765, 0.3238], ["Ni", 0.2225, 0.7067, 0.1594], ["Ni", 0.2933, 0.7775, 0.8406], ["Ni", 0.7775, 0.2933, 0.8406], ["Ni", 0.7067, 0.2225, 0.1594], ["In", 0.5, 0.5, 0.0], ["In", 0.4426, 0.4426, 0.6178], ["In", 0.5574, 0.5574, 0.3822], ["In", 0.0439, 0.0439, 0.3341], ["In", 0.9561, 0.9561, 0.6659], ["In", 0.98, 0.5569, 0.8095], ["In", 0.4431, 0.02, 0.1905], ["In", 0.02, 0.4431, 0.1905], ["In", 0.5569, 0.98, 0.8095]]}, "notes_on_the_results": {"doubts": ["In HSE06 the program warned of a possible lower state, with a gap or unpaired spins, though true metals can get that warning too. None was searched for.", "In r²SCAN its bands' parts of the mean Hall coefficient for equal paths nearly cancel, so unequal scattering could change even its sign."]}, "run_times": ["r²SCAN relaxation of the crystal, with a search for lower electronic states, in our DFT code (22 atoms): 739 s on 32 vCPUs (AMD EPYC).", "r²SCAN Fermi sheets at 295 K, with their orbits in a magnetic field, in our DFT code, in which at least one calculation stopped for want of memory: 795 s on 16 vCPUs (AMD EPYC 9755).", "r²SCAN Fermi sheets at 295 K, with their orbits in a magnetic field, in our DFT code (22 atoms): 407 s on 16 vCPUs (Intel Xeon).", "r²SCAN Fermi sheets at 0 K, with their orbits in a magnetic field, in our DFT code, 2 runs (22 atoms): 196 to 401 s each on 16 vCPUs (AMD EPYC).", "PBEsol Fermi sheets at 295 K, with their orbits in a magnetic field, in our DFT code, in which at least one calculation stopped for want of memory: 288 s on 16 vCPUs (AMD EPYC 9R45).", "PBEsol Fermi sheets at 295 K, with their orbits in a magnetic field, in our DFT code (22 atoms): 248 s on 16 vCPUs (Intel Xeon).", "LAK Fermi sheets at 295 K, with their orbits in a magnetic field, in our DFT code, in which at least one calculation stopped for want of memory: 651 s on 16 vCPUs (AMD EPYC).", "LAK Fermi sheets at 295 K, with their orbits in a magnetic field, in our DFT code (22 atoms): 214 s on 16 vCPUs (Intel Xeon).", "HSE06 Fermi sheets at 295 K, with their orbits in a magnetic field, in our DFT code, in which at least one calculation stopped for want of memory: 799 s on 16 vCPUs (AMD EPYC).", "HSE06 Fermi sheets at 295 K, with their orbits in a magnetic field, in our DFT code (22 atoms): 274 s on 16 vCPUs (Intel Xeon).", "r²SCAN with spin–orbit coupling Fermi sheets at 295 K, with their orbits in a magnetic field, in our DFT code, in which at least one calculation stopped for want of memory, 2 runs: 299 to 522 s each on 16 vCPUs (AMD EPYC, Intel Xeon).", "r²SCAN with spin–orbit coupling Fermi sheets at 295 K, with their orbits in a magnetic field, in our DFT code (22 atoms): 426 s on 32 vCPUs (Intel Xeon).", "r²SCAN Fermi sheets at 295 K, for the sum over their triangles, in our DFT code (22 atoms): 1,438 s on 16 vCPUs (AMD EPYC).", "PBEsol Fermi sheets at 295 K, for the sum over their triangles, in our DFT code, in which at least one calculation stopped for want of memory, 2 runs: 112 to 281 s each on 16 vCPUs (AMD EPYC, Intel Xeon).", "PBEsol Fermi sheets at 295 K, for the sum over their triangles, in our DFT code, 2 runs (22 atoms): 145 to 1,090 s each on 32 vCPUs (AMD EPYC, Intel Xeon).", "LAK Fermi sheets at 295 K, for the sum over their triangles, in our DFT code, 2 runs (22 atoms): 172 to 1,615 s each on 16 vCPUs (AMD EPYC).", "HSE06 Fermi sheets at 295 K, for the sum over their triangles, in our DFT code (22 atoms): 652 s on 16 vCPUs (Intel Xeon).", "r²SCAN with spin–orbit coupling Fermi sheets at 295 K, for the sum over their triangles, in our DFT code, in which at least one calculation stopped for want of memory, 2 runs: 273 to 300 s each on 16 vCPUs (AMD EPYC, Intel Xeon).", "r²SCAN with spin–orbit coupling Fermi sheets at 295 K, for the sum over their triangles, in our DFT code, 2 runs (22 atoms): 342 to 9,289 s each on 32 vCPUs (AMD EPYC, Intel Xeon).", "r²SCAN with spin–orbit coupling Fermi sheets at 295 K, for the sum over their triangles, in our DFT code, in which at least one calculation stopped for want of memory: 554 s on 32 vCPUs (Intel Xeon)."]}